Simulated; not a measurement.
{"formula": "Mg2Pd3As2", "space_group": "C2/m", "property": "orbital make-up of the electronic states", "method": {"name": "r²SCAN, with Löwdin's projections of the states", "program": "our DFT code", "known_error": "In our tests on 61 crystals, our DFT code and VASP agreed within 0.05 eV on a centre and 1 point on a share nine times in ten, but another choice of orbitals often changes a share by 10 to 60% of itself, and typically moves a centre by 0.1 eV, or by 0.3 for an early metal's d and 0.7 for a metal's p."}, "notes": ["Our DFT code projects the states on free atoms' orbitals, made orthogonal by Löwdin's method, and our own script averages over energy, so counts and shares are approximate.", "A shell's centre is the mean energy of the middle 80% of its filled states, over all its element's atoms, and its marks are the means around their 10% and 90% points. Its count includes its share of the bonds, so a formally empty shell has one too.", "Energies are from the Fermi level, and states are counted down to −12 eV, or −17 for As 4s and As 4p. A shell may have gaps between its marks, so its centre is a mean and needn't be a level. Weight in a distant band can pull a mark far out, and the centre too.", "Densities of states are of both spins, and are converged to about 5%, except beside narrow peaks and in dips. Those at the Fermi level are averaged over about 0.1 eV, so beside a steep edge they take in its tail.", "The rest of the states lies in shells that aren't named, such as most elements' outer s, or in no orbital, as between the atoms. Most metals' empty p shells aren't projected on, so their neighbours' counts and shares take in part of that weight."], "structure": {"cell": {"a": 10.306, "b": 3.747, "c": 6.651, "beta": 112.51}, "sites": [["Mg", "4i", 0.403, 0, 0.2556], ["Pd", "2a", 0, 0, 0], ["Pd", "4i", 0.1269, 0, 0.4525], ["As", "4i", 0.331, 0, 0.8036]], "relaxed_in": "r²SCAN", "starting_structure": "a calculated one from the Alexandria database"}, "values": {"filled_shells": {"Pd 4d": {"electrons_per_atom": 9.4, "centre_eV": -3.38, "lower_mark_eV": -5.3, "upper_mark_eV": -1.7}, "As 4s": {"electrons_per_atom": 1.7, "centre_eV": -11.5, "lower_mark_eV": -12.7, "upper_mark_eV": -4.5}, "As 4p": {"electrons_per_atom": 4.0, "centre_eV": -3.89, "lower_mark_eV": -6.3, "upper_mark_eV": -0.7}}, "states_at_the_fermi_level_per_eV_per_atom": 0.35, "mean_states_per_eV_per_atom_in_ranges_from_the_fermi_level": {"−1.5 to 0 eV": 0.44, "−0.3 to 0 eV": 0.36, "0 to 0.3 eV": 0.38, "0 to 1.5 eV": 0.31}, "shares_at_the_fermi_level_percent": {"As 4p": 45, "Pd 4d": 31, "As 4s": 3, "the rest": 21}, "states_at_the_fermi_level_per_eV_per_atom_of_its_element": {"Pd 4d": 0.25, "As 4s": 0.04, "As 4p": 0.55}}, "ground_state": {"method": "r²SCAN", "program": "our DFT code", "energy_above_hull_meV_per_atom": 55, "magnetic_order": "none"}, "notes_on_the_results": {"notes": ["Within 1.5 eV of the Fermi level the density of states, per eV and atom and averaged over about 0.1 eV, is highest (0.58) at the lower end of that range. Within 1.5 eV of the Fermi level it is lowest (0.23) at +0.65 eV."]}, "run_times": {"this_property": ["Our DFT code, r²SCAN single point with density of states (7 atoms, 600 k-points, 3,971-point k-mesh for the density of states): 37 s on 16 vCPUs (AMD EPYC)."]}}